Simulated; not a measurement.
{"formula": "K4MgW3O12", "space_group": "P-1", "property": "Bader charges", "method": {"name": "r²SCAN, with Bader's analysis of the density", "program": "our DFT code", "known_error": "In our tests on over 100 crystals, our DFT code's and VASP's mean charges of an element differed by 0.01 e in the median, and by about 0.3 e at most, in perchlorates, where our DFT code's match a calculation with all the electrons."}, "notes": ["Sites are numbered by element in the order of the structure's list, and are given only where an element's atoms differ by 0.05 e or more.", "A Bader charge is not an oxidation state: in a salt it's usually smaller, and in an alloy it also counts how the atoms share the space.", "Our own script averages the atoms' charges, and gives any maximum of the density on a bond between two like atoms of a non-metal or metalloid to those atoms.", "The values leave out spin–orbit coupling.", "The remaining notes are on the crystal's structure and ground state.", "In a wide-gap oxide of Ti, V, Nb, Ta, Mo or W, the gap in r²SCAN is typically 0 to 15% below the measured edge of absorption, by our tests."], "values": {"mean_charges_e": {"K": 0.88, "Mg": 1.78, "W": 2.92, "O": -1.17}, "charges_of_unlike_sites_e": {"O1": -1.13, "O2": -1.23, "O3": -1.12, "O4": -1.12, "O5": -1.13, "O6": -1.22, "O7": -1.11, "O8": -1.23, "O9": -1.16, "O10": -1.25, "O11": -1.13, "O12": -1.24}, "mean_basin_volumes_Å3": {"K": 20.4, "Mg": 5.0, "W": 11.8, "O": 19.1}}, "structure": {"cell": {"a": 7.791, "b": 9.92, "c": 9.964, "alpha": 93.2, "beta": 106.26, "gamma": 105.86}, "sites": [["K", "1a", 0, 0, 0], ["K", "1d", 0.5, 0, 0], ["K", "2i", 0.1422, 0.5635, 0.8843], ["K", "2i", 0.2451, 0.5269, 0.4717], ["K", "2i", 0.2817, 0.2401, 0.7774], ["Mg", "2i", 0.3395, 0.1222, 0.4512], ["W", "2i", 0.1162, 0.8516, 0.6088], ["W", "2i", 0.2616, 0.8151, 0.2554], ["W", "2i", 0.3809, 0.3585, 0.1906], ["O", "2i", 0.0543, 0.6973, 0.272], ["O", "2i", 0.1123, 0.1472, 0.4956], ["O", "2i", 0.1045, 0.6739, 0.6296], ["O", "2i", 0.1764, 0.9494, 0.7778], ["O", "2i", 0.2041, 0.4422, 0.1411], ["O", "2i", 0.2571, 0.9954, 0.268], ["O", "2i", 0.2672, 0.7825, 0.0814], ["O", "2i", 0.2965, 0.9237, 0.5294], ["O", "2i", 0.3404, 0.2171, 0.0563], ["O", "2i", 0.387, 0.3017, 0.3603], ["O", "2i", 0.4001, 0.5137, 0.7854], ["O", "2i", 0.4659, 0.7807, 0.3676]], "relaxed_in": "r²SCAN", "starting_structure": "a measured one from the Crystallography Open Database"}, "ground_state": {"method": "r²SCAN", "program": "our DFT code", "energy_above_hull_meV_per_atom": 4, "magnetic_order": "none"}, "run_times": {"this_property": ["Our DFT code, r²SCAN single point with Bader charges (40 atoms, 60 k-points): 37 s on 16 vCPUs (AMD EPYC)."]}}